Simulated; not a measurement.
{"formula": "RbDyO2", "space_group": "R-3m", "property": "elastic stiffness", "method": {"name": "r²SCAN, from the stresses under strains of about 1% with the atoms relaxed, at 0 K", "program": "our DFT code", "known_error": "In our tests of r²SCAN on semiconductors and insulators without moments, the bulk modulus was typically 6% from the measured one (167 crystals), and the shear modulus 4%, mostly too high (57)."}, "notes": ["The constants are the independent ones, in Voigt's notation, with x along a and y in the plane of a and b.", "The first three moduli are a polycrystal's, as Hill's means of Reuss's and Voigt's bounds, and they give the sound speeds and the Debye temperature. The hydrostatic bulk modulus is a single crystal's, in the limit of zero pressure. The minimum conductivity is Cahill's estimate of what vibrations alone would carry in the same solid fully disordered, at high temperature, and isn't the crystal's.", "An elastically stable crystal can still have unstable vibrations.", "With 4f held in the core, any softening from those electrons' order or their response to a strain is left out. In our tests on 19 such crystals of trivalent lanthanides, eight of them elements, the bulk modulus was typically 4% from the measured one.", "The remaining notes are on the crystal's structure and ground state.", "Dy is calculated as trivalent, with its 4f electrons held in the core, so their moment and levels are left out. Its PAW file is pslibrary's, regenerated with an added f projector that was set by agreement with VASP.", "The gap in r²SCAN is usually too narrow, but the 4f levels that are left out, above all Pr's and Tb's, can really lie inside a wide gap, and make the real one narrower still."], "structure": {"cell": {"a": 3.478, "c": 19.527}, "sites": [["Rb", "3a", 0, 0, 0], ["Dy", "3b", 0, 0, 0.5], ["O", "6c", 0, 0, 0.2253]], "relaxed_in": "r²SCAN", "starting_structure": "a measured one from the Crystallography Open Database"}, "values": {"bulk_modulus_GPa": 89.7, "shear_modulus_GPa": 52.9, "young_modulus_GPa": 133, "poisson_ratio": 0.25, "elastically_stable": true, "elastic_constants_GPa": {"C11": 200, "C12": 55.6, "C13": 36.7, "C33": 158, "C44": 34.3, "C14": 6.6}, "density_g_per_cm3": 6.82, "hydrostatic_bulk_modulus_GPa": 88.7, "bulk_modulus_bounds_GPa": [88.7, 90.6], "shear_modulus_bounds_GPa": [49.0, 56.7], "universal_anisotropy_index": 0.81, "bulk_over_shear_modulus": 1.7, "young_moduli_along_x_y_z_GPa": [178, 178, 147], "linear_compressibilities_along_x_y_z_per_TPa": [3.22, 3.22, 4.84], "longitudinal_sound_speed_km_per_s": 4.85, "transverse_sound_speed_km_per_s": 2.78, "mean_sound_speed_km_per_s": 3.09, "debye_temperature_K": 358, "minimum_lattice_thermal_conductivity_W_per_m_K": 0.88}, "ground_state": {"method": "r²SCAN", "program": "our DFT code", "energy_above_hull_meV_per_atom": 0, "magnetic_order_without_4f_moments": "none"}, "run_times": {"this_property": ["Our DFT code, r²SCAN relaxation in a fixed cell for the elastic constants, 5 runs (4 atoms, 338 k-points): from 6 s (1 step) to 24 s (3 steps) on 4 vCPUs, summing to 63 s."]}}